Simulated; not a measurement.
{"formula": "CaYAgSn", "space_group": "F-43m", "property": "band gap", "method": {"name": "HSE06, without phonons or spin–orbit coupling", "program": "dft", "known_error": "In our tests HSE06 closed several narrow gaps, of up to 0.3 eV, and an optical one of 0.75 eV. A zero can also be false where the real crystal has a lower symmetry."}, "values": {"band_gap_eV": 0.0, "band_gap_with_spin_orbit_eV": null}, "structure": {"cell": {"a": 7.434}, "sites": [["Ca", "4a", 0, 0, 0], ["Y", "4b", 0.5, 0.5, 0.5], ["Ag", "4c", 0.25, 0.25, 0.25], ["Sn", "4d", 0.75, 0.75, 0.75]], "relaxed_in": "r²SCAN", "starting_structure": "a calculated one from the Alexandria database"}, "ground_state": {"method": "r²SCAN", "program": "dft", "energy_above_hull_meV_per_atom": 50, "band_gap_eV": 0.0, "band_gap_with_spin_orbit_eV": 0.0, "magnetic_order": "none"}, "notes_on_the_results": {"notes": ["HSE06 with spin–orbit coupling wasn't run, since so plain a metal would have no gap with it either."]}, "run_times": {"this_property": ["HSE06 single point with band energies (4 atoms, 5×5×5 k-mesh, bands at 4 k-points): 14 s on 16 vCPUs (AMD EPYC)."]}}